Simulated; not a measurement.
{"formula": "Sc6Mg5Tl", "space_group": "Cmmm", "property": "electric field gradients and quadrupole couplings", "method": {"name": "r²SCAN", "program": "dft", "known_error": "In our tests on 74 crystals, none a known magnet or with a U, 83 quadrupole couplings lay typically 10% from the measured ones, but small ones can be far off, and in four salts with nearly degenerate d orbitals Fe's Mössbauer splittings were mostly 1.6 to 3 times too large."}, "notes": ["The gradients are for atoms at rest. Vzz is the tensor's principal value of largest size. A coupling is the size of eQVzz/h, for the isotope's tabulated quadrupole moment Q (Stone, IAEA, INDC(NDS)-0833, 2021). A site's number counts its element's sites in the structure's order.", "Spin–orbit coupling is left out, which can move the gradients at and beside Tl. In our tests it moved some heavy elements' by next to nothing, and Bi's in Bi₂Se₃ by over half.", "We haven't compared a gradient at Tl with measurement, so the known error doesn't cover it.", "The gradients are those of the magnetic state, whose order, uneven filling of the orbitals or slight distortion can give a site a gradient or an asymmetry that the structure's symmetry forbids. Where it makes a site's atoms differ, the largest is given. An NQR line leaves out the hyperfine field of that order, which would split it."], "caution": "Some of these results are doubtful; see the notes after them.", "values": {"sites": {"Sc1": {"Vzz_1e21_V_per_m2": 0.44, "asymmetry": 0.41, "Vzz_axis": "along a", "isotope": "45Sc", "quadrupole_coupling_size_MHz": 2.37, "highest_NQR_line_MHz": 0.499}, "Sc2": {"Vzz_1e21_V_per_m2": 0.08, "asymmetry": 0.1, "Vzz_axis": "at 20° to its shortest bond (to Mg)", "isotope": "45Sc", "quadrupole_coupling_size_MHz": 0.439, "highest_NQR_line_MHz": 0.094}, "Mg1": {"Vzz_1e21_V_per_m2": 1.39, "asymmetry": 0.07, "isotope": "25Mg", "quadrupole_coupling_size_MHz": 6.66, "highest_NQR_line_MHz": 2.0}, "Mg2": {"Vzz_1e21_V_per_m2": -0.02}, "Mg3": {"Vzz_1e21_V_per_m2": -0.5, "asymmetry": 0.32, "isotope": "25Mg", "quadrupole_coupling_size_MHz": 2.42, "highest_NQR_line_MHz": 0.712}, "Tl": {"Vzz_1e21_V_per_m2": -3.05, "asymmetry": 0.04}}}, "structure": {"cell": {"a": 5.093, "b": 15.321, "c": 7.078}, "sites": [["Sc", "4k", 0, 0, 0.2499], ["Sc", "8n", 0, 0.3331, 0.2485], ["Mg", "2b", 0.5, 0, 0], ["Mg", "4i", 0, 0.1663, 0], ["Mg", "4j", 0, 0.1714, 0.5], ["Tl", "2c", 0.5, 0, 0.5]], "relaxed_in": "r²SCAN", "starting_structure": "a calculated one from the Alexandria database"}, "ground_state": {"method": "r²SCAN", "program": "dft", "energy_above_hull_meV_per_atom": 4, "magnetic_order": "antiferromagnetic", "kind_of_order_is_decided_in_this_method": false}, "notes_on_the_results": {"notes": ["At Sc1, a coarser mesh of k-points changes the gradient by 5%.", "At Mg1, Mg2, Mg3 and Tl, a coarser mesh of k-points may change the gradient by up to a quarter, or by 0.04 × 10²¹ V/m² where it is small.", "At Mg2 the asymmetry comes out as 0.51, and 25Mg's coupling and highest NQR line as 0.087 and 0.025 MHz. Only Vzz is given as a value, and it shows only that the gradient is near zero, since in a metal so small a one may be mostly the k-mesh's noise.", "The remaining notes are on the crystal's structure and ground state.", "The magnetic order is undecided, since the lowest states are too close to rank with confidence. DFT often gives a metal weak moments that the real one lacks, so this one's may not be real."]}, "run_times": {"this_property": ["r²SCAN single point with electric field gradients, 2 runs (24 atoms, spin-polarised): 2.5 min (180 k-points) and 3.3 min (324 k-points) on 16 vCPUs (Intel Xeon)."]}}